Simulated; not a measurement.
{"formula": "MgZnTe2", "space_group": "R3m", "property": "Seebeck coefficient against doping and temperature", "of": {"carriers": "holes"}, "method": {"name": "Boltzmann equation at a constant relaxation time, on r²SCAN's bands with spin–orbit coupling and without rVV10", "program": "The DFT code and BoltzTraP2 26.3.1", "known_error": "In our only tests with gaps over 1 eV in r²SCAN, on three oxides and TiCoSb, whose gaps reach 2.2 eV, it fell short of all 14 measured coefficients, typically by a third."}, "notes": ["BoltzTraP2 interpolated the bands from 136 k-points that symmetry leaves distinct, and misses further points near the edges by about 1 meV.", "Each mass is that of one parabolic band with as many holes and the same conductivity or Seebeck coefficient.", "The values without an axis are for grains of all orientations side by side.", "While one sign of carrier conducts, the coefficient depends on how the relaxation time changes with energy, and not on its length. The second set of values has scattering in proportion to the density of states, which in doped crystals missed measurements by more, nearly always falling short, and sometimes had the wrong sign.", "The highest power factor is sought among the dopings of 10¹⁷ to 10²¹ per cm³ that give the coefficient the carriers' own sign, and leave the Fermi level within 0.5 eV of the gap.", "Doping only moves the Fermi level in the static crystal's bands, which is crude at 10²¹ per cm³. Phonon drag and polarons are left out, and whether the crystal can be so doped or so heated isn't calculated.", "The remaining notes are on the crystal's structure and ground state.", "The gap in r²SCAN+rVV10 is typically 20 to 30% too narrow, by our tests.", "With spin–orbit coupling a gap in r²SCAN+rVV10 is usually too narrow, so it needn't be nearer the real one than the gap without."], "caution": "Some of these results are doubtful; see the notes after them.", "structure": {"cell": {"a": 4.413, "c": 21.85}, "sites": [["Mg", "3a", 0, 0, 0], ["Zn", "3a", 0, 0, 0.4994], ["Te", "3a", 0, 0, 0.1277], ["Te", "3a", 0, 0, 0.6202]], "relaxed_in": "r²SCAN+rVV10", "starting_structure": "a calculated one from the Alexandria database"}, "values": {"net_doping_per_cm3": [1e+18, 1e+19, 1e+20, 1e+21], "seebeck_coefficient_microvolt_per_K": {"300 K": [465, 278, 130, 36], "600 K": [589, 393, 210, 71], "900 K": [653, 455, 264, 106]}, "seebeck_coefficient_with_scattering_by_density_of_states_microvolt_per_K": {"300 K": [358, 177, 72, 15], "600 K": [494, 300, 136, 32], "900 K": [567, 371, 188, 52]}, "seebeck_coefficient_by_axis_microvolt_per_K": {"a": {"300 K": [455, 268, 125, 35], "600 K": [583, 387, 207, 70], "900 K": [649, 452, 261, 104]}, "c": {"300 K": [520, 325, 145, 37], "600 K": [611, 413, 220, 75], "900 K": [664, 466, 271, 110]}}, "conductivity_over_relaxation_time_1e18_per_ohm_m_s": {"300 K": [0.045, 0.43, 3.9, 31], "600 K": [0.038, 0.38, 3.6, 30], "900 K": [0.035, 0.35, 3.4, 28]}, "conductivity_over_relaxation_time_by_axis_1e18_per_ohm_m_s": {"a": {"300 K": [0.056, 0.53, 4.5, 35], "600 K": [0.045, 0.44, 4.2, 33], "900 K": [0.04, 0.39, 3.8, 32]}, "c": {"300 K": [0.022, 0.23, 2.7, 23], "600 K": [0.025, 0.26, 2.6, 22], "900 K": [0.025, 0.25, 2.5, 22]}}, "undoped_seebeck_coefficient_microvolt_per_K": {"900 K": -606}, "undoped_seebeck_coefficient_with_scattering_by_density_of_states_microvolt_per_K": {"900 K": -923}, "undoped_seebeck_coefficient_by_axis_microvolt_per_K": {"a": {"900 K": -627}, "c": {"900 K": -521}}, "undoped_conductivity_over_relaxation_time_1e18_per_ohm_m_s": {"900 K": 0.00015}, "undoped_conductivity_over_relaxation_time_by_axis_1e18_per_ohm_m_s": {"a": {"900 K": 0.00018}, "c": {"900 K": 9e-05}}, "undoped_carriers_of_each_sign_per_cm3": {"900 K": 780000000000000.0}, "fermi_level_below_the_valence_band_top_eV": {"300 K": [-0.07, 0.0, 0.08, 0.3], "600 K": [-0.21, -0.09, 0.05, 0.29], "900 K": [-0.38, -0.2, 0.0, 0.27]}, "conductivity_mass_in_electron_masses": {"300 K": [0.63, 0.65, 0.73, 0.92], "600 K": [0.74, 0.74, 0.77, 0.95], "900 K": [0.81, 0.81, 0.84, 1.0]}, "seebeck_mass_in_electron_masses": {"300 K": [0.8, 0.86, 1.1, 1.2], "600 K": [1.1, 1.1, 1.1, 1.2], "900 K": [1.1, 1.1, 1.2, 1.3]}, "highest_power_factor_over_relaxation_time_1e10_W_per_m_K2_s": {"300 K": 6.6, "600 K": 19, "900 K": 33}, "doping_at_that_power_factor_per_cm3": {"300 K": 1e+20, "600 K": 3e+20, "900 K": 6e+20}, "seebeck_coefficient_at_that_power_factor_microvolt_per_K": {"300 K": 109, "600 K": 132, "900 K": 139}, "gap_of_these_bands_eV": 1.65}, "ground_state": {"method": "r²SCAN+rVV10", "program": "dft", "energy_above_hull_meV_per_atom": 24, "magnetic_order": "none"}, "notes_on_the_results": {"notes": ["The bands have a gap of 1.65 eV, against a gap of 1.92 eV without spin–orbit coupling.", "Within 0.3 eV of their top, the valence bands have maxima at Γ (one valley) and at Γ (one valley, 0.05 eV lower).", "The undoped values hang on the gap, and the coefficient above all on the assumption that electrons and holes have the same relaxation time. At 900 K they hold only for a perfect crystal, since a real one's defects can outnumber so few carriers. At 900 K the coefficient can be tens of μV/K off, since the sums count no state over 18 kT from the Fermi level. At 300 and 600 K the gap is too wide for the sums to give them.", "The remaining notes are on the crystal's structure and ground state.", "Another structure of this formula, one from Alexandria in space group I-42d, lies 9 meV per atom below the crystal."]}, "run_times": {"this_property": ["r²SCAN single point, 2 runs (4 atoms): 5 s (108 k-points) and 7 s (338 k-points) on 4 vCPUs (AMD EPYC).", "r²SCAN single point with band energies, 2 runs (4 atoms, 108 k-points): 6 s (bands at 3 k-points) and 9 s (bands at 68 k-points) on 4 vCPUs (AMD EPYC).", "r²SCAN+SOC single point with band energies, 3 runs (4 atoms, 108 k-points): from 11 s (bands at 12 k-points) to 16 s (bands at 40 k-points) on 4 vCPUs, summing to 42 s.", "r²SCAN+SOC single point with band energies (4 atoms, 108 k-points, bands at 70 k-points): 8 s on 16 vCPUs (AMD EPYC).", "BoltzTraP2, band interpolation and Boltzmann transport (4 atoms, 14 bands, 136 irreducible k-points): 15 s on 4 vCPUs (Intel Xeon).", "BoltzTraP2, band interpolation and search for valleys (4 atoms, 14 bands, 136 irreducible k-points): 11 s on 4 vCPUs (Intel Xeon).", "Together these used 8.5 vCPU-minutes."]}}